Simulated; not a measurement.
{"formula": "La3Ge", "space_group": "Pnma", "property": "electric field gradients and quadrupole couplings", "method": {"name": "r²SCAN", "program": "dft", "known_error": "These runs use the DFT code's usual PAW data, as the ground state did."}, "notes": ["The gradients are for atoms at rest. Vzz is the tensor's principal value of largest size. A coupling is the size of eQVzz/h, for the isotope's tabulated quadrupole moment Q (Stone, IAEA, INDC(NDS)-0833, 2021). A site's number counts its element's sites in the structure's order.", "The gradients are those of the magnetic state, whose order, uneven filling of the orbitals or slight distortion can give a site a gradient or an asymmetry that the structure's symmetry forbids. Where it makes a site's atoms differ, the largest is given. An NQR line leaves out the hyperfine field of that order, which would split it."], "caution": "Some of these results are doubtful; see the notes after them.", "structure": {"cell": {"a": 8.157, "b": 9.79, "c": 6.703}, "sites": [["La", "4c", 0.0289, 0.25, 0.1373], ["La", "8d", 0.1819, 0.0574, 0.6319], ["Ge", "4c", 0.3759, 0.25, 0.9249]], "relaxed_in": "r²SCAN", "starting_structure": "a calculated one from the Open Quantum Materials Database"}, "values": {"sites": {"La1": {"Vzz_1e21_V_per_m2": -15.3, "asymmetry": 0.83, "Vzz_axis": "at 18° to its shortest bond (to Ge)", "isotope": "139La", "quadrupole_coupling_size_MHz": 76.4, "highest_NQR_line_MHz": 15.2}, "La2": {"Vzz_1e21_V_per_m2": 12.6, "asymmetry": 0.35, "Vzz_axis": "at 88° to its shortest bond (to Ge)", "isotope": "139La", "quadrupole_coupling_size_MHz": 62.6, "highest_NQR_line_MHz": 13.3}, "Ge": {"Vzz_1e21_V_per_m2": -4.02, "asymmetry": 0.8, "isotope": "73Ge", "quadrupole_coupling_size_MHz": 19.1, "highest_NQR_line_MHz": 3.01}}}, "ground_state": {"method": "r²SCAN", "program": "dft", "energy_above_hull_meV_per_atom": null, "magnetic_order": "ferromagnetic", "kind_of_order_is_decided_in_this_method": false}, "notes_on_the_results": {"notes": ["At Ge, a coarser mesh of k-points may change the gradient by up to a quarter, or by 0.04 × 10²¹ V/m² where it is small.", "Where the asymmetry is near 1, Vzz's sign and axis say little.", "The remaining notes are on the crystal's structure and ground state.", "The magnetic order is undecided, since a rougher run with opposed spins, which are slight within the atomic spheres, ended near or below parallel spins and wasn't followed up. DFT often gives a metal weak moments that the real one lacks, so this one's may not be real.", "We don't give the energy above the hull, which is in doubt."]}, "run_times": {"this_property": ["r²SCAN single point with electric field gradients (16 atoms, 350 k-points, spin-polarised): 8.8 min on 16 vCPUs (Intel Xeon).", "r²SCAN single point with electric field gradients on a coarser k-mesh as a check (16 atoms, 180 k-points, spin-polarised): 4.0 min on 16 vCPUs (Intel Xeon).", "Together these used 3.4 vCPU-hours."]}}